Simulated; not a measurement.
{"formula": "Ti12MoSn3", "space_group": "Pmmm", "property": "Bader charges", "method": {"name": "r²SCAN, with Bader's analysis of the density", "program": "our DFT code", "known_error": "In our tests on over 100 crystals, our DFT code's and VASP's mean charges of an element differed by 0.01 e in the median, and by about 0.3 e at most, in perchlorates, where our DFT code's match a calculation with all the electrons."}, "notes": ["Sites are numbered by element in the order of the structure's list, and are given only where an element's atoms differ by 0.05 e or more.", "A Bader charge is not an oxidation state: in a salt it's usually smaller, and in an alloy it also counts how the atoms share the space.", "Our own script averages the atoms' charges, and gives any maximum of the density on a bond between two like atoms of a non-metal or metalloid to those atoms.", "Electrons between the atoms, as in an electride, count as an atom's unless the density has a maximum there.", "The values leave out spin–orbit coupling.", "The remaining notes are on the crystal's structure and ground state.", "r²SCAN can give a metal moments that are too large, or that the real one lacks, and can choose the wrong order."], "caution": "The crystal's structure or ground state is in some doubt; see the notes after the results.", "values": {"mean_charges_e": {"Ti": 0.64, "Mo": -2.31, "Sn": -1.8}, "charges_of_unlike_sites_e": {"Ti1": 0.74, "Ti2": 0.63, "Ti3": 0.68, "Ti4": 0.58, "Ti5": 0.61}, "mean_basin_volumes_Å3": {"Ti": 14.1, "Mo": 28.0, "Sn": 28.9}}, "structure": {"cell": {"a": 5.264, "b": 5.258, "c": 10.247}, "sites": [["Ti", "2m", 0, 0.255, 0], ["Ti", "2n", 0, 0.2501, 0.5], ["Ti", "2s", 0.5, 0, 0.1214], ["Ti", "2s", 0.5, 0, 0.3765], ["Ti", "4x", 0.2514, 0.5, 0.2322], ["Mo", "1f", 0.5, 0.5, 0], ["Sn", "1h", 0.5, 0.5, 0.5], ["Sn", "2q", 0, 0, 0.2506]], "relaxed_in": "r²SCAN", "starting_structure": "a calculated one from the Alexandria database"}, "ground_state": {"method": "r²SCAN", "program": "our DFT code", "energy_above_hull_meV_per_atom": 27, "magnetic_order": "antiferromagnetic", "kind_of_order_is_decided_in_this_method": false}, "notes_on_the_results": {"notes": ["The remaining notes are on the crystal's structure and ground state.", "The magnetic order is undecided, since the lowest states are too close to rank with confidence."]}, "run_times": {"this_property": ["Our DFT code, r²SCAN single point with Bader charges (32 atoms, 160 k-points, spin-polarised): 86 s on 16 vCPUs (AMD EPYC)."]}}